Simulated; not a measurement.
{"fragment": "SiHCl3", "formula": "SiHCl3", "covered_by": "Br*, 10 in the cell, or 6.5 a nm²", "face": "NbSi₂(10-12)", "about": "Part of a network of reactions for the thermal atomic layer deposition of NbSi2 on itself. The slab was cut from the crystal at rev-vdW-DF2's lattice (a = 4.810, c = 6.607 Å), and is 7.6 Å thick, with its lowest 52% of atoms held and Si outermost. In rev-vdW-DF2 it had the lowest surface energy, by only 1 to 3%, of 24 endings of 6 low-index faces that aren't polar, each in its smallest cell, at chemical potentials midway between those of the film's equilibria with its two neighbouring solids. In rev-vdW-DF2's tests of this slab with Cl, CO and an adatom, a finer k-mesh than the energies' moved an energy of adsorption by up to 0.006 eV (0.5%), a wider cell (where the site was the same) by 0.01 eV (1.0%), and more held layers by 0.03 eV (2.5%), where the percentages are of those energies' mean size.", "method": "Plane-wave PAW DFT in our DFT code. rev-vdW-DF2 made the structures and vibrations, from starts that learned potentials proposed, and r²SCAN+rVV10, optB88-vdW and RPBE are single points on those structures. optB88-vdW is close kin to rev-vdW-DF2, so their agreement shows little. RPBE has no dispersion, so it binds large fragments too weakly, to the slab and to each other. A star marks what is adsorbed. Energies are electronic, with no zero-point energy unless they say so. PET-MAD ran with D3 dispersion. The slab is Nb27Si60, with its lowest 45 atoms held, in a cell of 1.53 nm² by 27.5 Å, with a dipole correction. Its k-mesh is 2×2 shifted for structures and 3×3 shifted for energies, which are extrapolated from a Gaussian smearing of 0.2 eV. Each energy had a search for lower electronic states. rev-vdW-DF2's also tested for a magnet, and the other methods have spin only where it found one. In a bond or a structure the slab's atoms are marked (s) and the layer's (l), and z is from the slab's highest atom under the layer alone. Atoms count as bonded within 1.22 times the sum of their covalent radii plus 0.1 Å, and hollows of different stacking aren't told apart. Wavenumbers are with the slab held still, so by the reduced mass the stretch of a bond to one of its atoms is too low, by up to about half where that atom is much the lighter. The layer is held still too, so the stretch of a heavy atom's bond to one of its light atoms can be several times too low. The layer's copies are spectators, and whatever the equation names is added to them. Every structure has that same count, which stay whole on the slab but are arranged anew, and its energy is taken against the layer alone, as its own search arranged it, which needn't be the lowest way. What is added can squeeze the spectators into the rest of a small cell, which can cost more than on a wide face at this coverage. Only a metal atom that is added, bare or in a complex, may bond to spectators, and not if one of its ligands is their like. Any other bond to one counts as another species, and so as another step. Whether such a layer would form, or last at a process's temperature, isn't tested here.", "the_layer_alone_in_rev-vdW-DF2": {"copies_by_their_bonds": {"Br to 1 Nb and 1 Si": 6, "Br to 1 Si": 3, "Br to 1 Nb and 2 Si": 1}, "it_rebuilds_the_face": "It moves atoms of the slab by up to about 1.2 Å."}, "known_errors": ["Against 9 binding energies of H, O and small molecules on Ru, Rh and Ir, derived from measurements, the mean absolute error was 0.33 eV (29% of the mean size) in rev-vdW-DF2, 0.49 (43%) in r²SCAN+rVV10, 0.33 (29%) in optB88-vdW and 0.29 (25%) in RPBE. In rev-vdW-DF2, all of them were too strong. RPBE's error is mostly that of NH₃ and two alkanes, which it binds too weakly or not at all. In rev-vdW-DF2, 7 differences between them of over 0.2 eV (0.61 on average) were 25% off, and 100% had the right sign. So rev-vdW-DF2 missed our pass mark (0.2 eV and 25%, with differences under 50% off and 85% right in sign). Trends between faces are barely tested. No measured case had a halogen, a precursor or a large ligand, or was on Mo or a compound.", "That check is of clean faces. Among spectators only two values were checked, water's binding among O on Ru and CO's barrier to burning among O on Rh (with 0.44 of a layer, against the measured 0.5), and the mean absolute error was 0.18 eV (20% of the mean size) in rev-vdW-DF2, 0.33 (37%) in r²SCAN+rVV10, 0.18 (21%) in optB88-vdW and 0.27 (30%) in RPBE. These are too few for a pass.", "A lower arrangement may exist. A fragment that is no step's reactant has seldom had such a start.", "Of 161 random states and tops on covered faces, a search twice as long from another seed found one lower by over 0.1 eV for 29 (18%), by 1.12 eV at most, and only a higher one for 25. It found one for 1 of the 2 that had none.", "In 14 random cases with no spin in the narrower cells, VASP's r²SCAN+rVV10 gave the saddles' heights over their two ends within 0.008 eV of this program's on average (1.0% of their mean size), and 0.04 eV at worst."], "search": "The learned potential PET-MAD relaxed 112 starts, and then 64 changes to the lowest. The starts brought the free molecule down onto the layer or into a hole in it, or took its poses from the clean face, so a lower form may lie behind a barrier. Another learned potential relaxed the lowest again. DFT relaxed 4 of the proposed structures.", "reaction": "SiHCl3(g) → SiHCl3*", "its_energy_eV": {"covered": {"rev-vdW-DF2": -0.33, "r²SCAN+rVV10": -0.37, "optB88-vdW": -0.46, "RPBE": 0.22, "range": "0.68 eV, 197% of their mean size (0.13 eV without RPBE)", "signs": "differ, but only by RPBE's"}, "clean": {"rev-vdW-DF2": -0.4, "r²SCAN+rVV10": -0.4, "optB88-vdW": -0.5, "RPBE": 0.21}}, "rise_from_the_clean_face_eV": {"rev-vdW-DF2": 0.06, "r²SCAN+rVV10": 0.03, "optB88-vdW": 0.05, "RPBE": 0.01, "range": "0.05 eV, of values near zero (0.03 eV without RPBE)", "signs": "too near zero to tell"}, "in_rev-vdW-DF2": {"bonded": "it lies clear of the slab", "bonded_on_the_clean_face": "no bond to the slab", "bonds_to_the_slab_Å": "none, and the nearest contact is 3.77 Å", "own_bonds_Å": {"Cl1–Si2": 2.04, "Si2–H3": 1.47, "Si2–Cl4": 2.05, "Si2–Cl5": 2.04}, "bader_charge_e": -0.02, "bader_charges_e": {"Cl1": -0.73, "Si2": 2.8, "H3": -0.62, "Cl4": -0.74, "Cl5": -0.73}, "work_function_eV": {"the_layer_alone": 4.99, "with_it": 5.17}, "wavenumbers_cm-1": "10 21 24 32 43 50 165 167 236 464 561 572 763 773 2245", "to_the_nearest_spectators_Å": ["Si2–Br(l) 3.75", "Cl4–Br(l) 3.82", "Si2–Br(l) 3.95"], "structure_Å": "Cl1 0.00 0.00 5.35; Si2 -1.47 -0.90 4.25; H3 -0.96 -1.24 2.92; Cl4 -3.06 0.40 4.07; Cl5 -2.10 -2.60 5.20; Br(l) -3.35 -2.43 1.40; Br(l) -3.85 2.46 0.96; Br(l) -0.36 1.53 1.35"}, "doubts": ["Some of these results are doubtful; see the notes after them."], "notes_on_the_results": {"doubts": ["SiHCl3*, with the layer, moves an atom of the slab by about 1.21 Å, so it doesn't simply lie on the face as that was cut.", "In rev-vdW-DF2 3 of 5 starts of SiHCl3* on the clean face didn't stay as they were. The lowest of those became SiCl3* + H*, 0.62 eV below the given state, which may be short-lived."]}, "run_times": ["a search for a fragment's layers with the learned potential PET-MAD (109 atoms): 3,248 s on 16 vCPUs (AMD EPYC).", "anneals by molecular dynamics, and relaxations with a learned potential, and not DFT (97 atoms): 101 s on one shared H100.", "relaxations with a learned potential, and not DFT, 2 runs (97 to 102 atoms): 2 s each on one shared H100.", "rev-vdW-DF2 relaxation of a slab in our DFT code, 8 runs (97 to 102 atoms): 84 to 438 s each on 16 vCPUs (AMD EPYC, Intel Xeon).", "rev-vdW-DF2 single point on a slab in our DFT code, with a search for lower electronic states, 4 runs (97 to 102 atoms): 22 to 611 s each on 16 vCPUs (AMD EPYC, Intel Xeon).", "a search for a fragment's poses with the learned potential PET-MAD (92 atoms): 611 s on 16 vCPUs (AMD EPYC).", "a search for a fragment's poses among spectators with the learned potential PET-MAD (102 atoms): 751 s on 16 vCPUs (Intel Xeon).", "r²SCAN+rVV10 single point on a slab in our DFT code, with a search for lower electronic states, 2 runs (97 to 102 atoms): 157 to 189 s each on 16 vCPUs (AMD EPYC).", "optB88-vdW single point on a slab in our DFT code, with a search for lower electronic states, 2 runs (97 to 102 atoms): 45 to 110 s each on 16 vCPUs (AMD EPYC, Intel Xeon).", "RPBE single point on a slab in our DFT code, with a search for lower electronic states, 2 runs (97 to 102 atoms): 41 to 50 s each on 16 vCPUs (AMD EPYC).", "rev-vdW-DF2 force constants of an adsorbate by finite differences in our DFT code (102 atoms): 483 s on 16 vCPUs (AMD EPYC)."]}